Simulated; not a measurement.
{"formula": "Zr3Pd2In3", "space_group": "P-62m", "property": "electric field gradients and quadrupole couplings", "method": {"name": "r²SCAN", "program": "our DFT code", "known_error": "In our tests on 74 crystals, 83 quadrupole couplings of various elements lay typically 10% from the measured ones, and within 25% four times in five, though small ones can be far off."}, "notes": ["The gradients are for atoms at rest. Vzz is the tensor's principal value of largest size. A coupling is the size of eQVzz/h, for the isotope's tabulated quadrupole moment Q (Stone, IAEA, INDC(NDS)-0833, 2021).", "Spin–orbit coupling is left out, which can move the gradients at and beside In. In our tests it moved some heavy elements' by next to nothing, and Bi's in Bi₂Se₃ by over half.", "The gradient at Pd is what is left of large parts that cancel. In our repeats of gradients over 0.3 × 10²¹ V/m² that passed our other checks, our DFT code's and VASP's sizes differed by over a quarter at 3 of 36 sites of Pd and 12 of 55 of Pt."], "caution": "Some of these results are doubtful; see the notes after them.", "values": {"sites": {"Zr": {"Vzz_1e21_V_per_m2": 5.79, "asymmetry": 0.15, "isotope": "91Zr", "quadrupole_coupling_size_MHz": 24.6, "highest_NQR_line_MHz": 7.35}, "Pd": {"Vzz_1e21_V_per_m2": 5.33, "asymmetry": 0.0, "isotope": "105Pd", "quadrupole_coupling_size_MHz": 85.1, "highest_NQR_line_MHz": 25.5}, "In": {"Vzz_1e21_V_per_m2": -9.31, "asymmetry": 0.29, "Vzz_axis": "at right angles to c", "isotope": "115In", "quadrupole_coupling_size_MHz": 174, "highest_NQR_line_MHz": 28.8}}}, "structure": {"cell": {"a": 7.479, "c": 3.38}, "sites": [["Zr", "3f", 0.4132, 0, 0], ["Pd", "2d", "1/3", "2/3", 0.5], ["In", "3g", 0.7649, 0, 0.5]], "relaxed_in": "r²SCAN", "starting_structure": "a calculated one from the Alexandria database"}, "ground_state": {"method": "r²SCAN", "program": "our DFT code", "energy_above_hull_meV_per_atom": 32, "magnetic_order": "none", "kind_of_order_is_decided_in_this_method": false}, "notes_on_the_results": {"notes": ["By Löwdin's projections, In's p orbital along the axis of Vzz holds 0.92 electrons, and the two across it 0.75 each on average. These counts move charge from anions to cations, so they compare only between sites with like neighbours, and to about 0.03 electron. In our tests an imbalance of under 0.2 electron followed the gradient poorly.", "At Zr and Pd, a coarser mesh of k-points may change the gradient by up to a quarter, or by 0.04 × 10²¹ V/m² where it is small.", "The remaining notes are on the crystal's structure and ground state.", "The magnetic order is undecided, since the lowest states are too close to rank with confidence."]}, "run_times": {"this_property": ["Our DFT code, r²SCAN single point with electric field gradients (8 atoms, 2,904 k-points): 16 s on 16 vCPUs (AMD EPYC).", "Our DFT code, r²SCAN single point with electric field gradients (8 atoms, 1,539 k-points): 35 s on 4 vCPUs (AMD EPYC).", "Our DFT code, r²SCAN single point (8 atoms, 735 k-points): 32 s on 4 vCPUs (AMD EPYC).", "Together these used 8.7 vCPU-minutes."]}}